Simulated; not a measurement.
{"material": "amorphous SiO₂/largely crystalline HfO₂ with an oxide layer of 75% Te and 25% Ga", "family": "dipole layers between amorphous silica and largely crystalline hafnia", "design": {"dopant": "Ga", "codopant": "Te", "share": 75}, "added_cations_1e14_per_cm2": {"Ga": 1.81, "Te": 5.44}, "method": "Learned potentials made this structure. NEP89 quenched the two films, and PET-MAD relaxed them, and then, with every mass set to 25 u, melted the middle of the stack at 5000 K, held it at 3200 K for 4.5 ps, cooled it to 1400 K in 9 ps and then to 100 K, and relaxed it. r²SCAN at 500 eV (PAW, Γ point, dipole correction) then relaxed it for up to 12 steps, towards 0.12 eV/Å. Atoms tagged 0 stayed where the potentials put them, and those tagged 2 moved as one body. The undoped stacks' and crystalline oxides' values were calculated beforehand in the DFT code, with the same PAW files. A threshold shift is the vacuum step of a blank, which is the same stack with a layer of HfO₂, less this stack's.", "check_against_measurements": "This method missed its check: for six elements, differences between mean shifts were 0.32 V off, where 0.25 was allowed and predicting no change gives 0.44. That supports a large change's direction, and not its size. The other quantities are unchecked. No measured shift was compared for Ga. No measured shift was compared for Te.", "limits": "There is no silicon channel, gate metal or fixed charge, and the layer was put at the interface by hand. The potentials have no explicit long-range electrostatics. PET-MAD's energies favour large dipoles more than r²SCAN's do, so it probably exaggerates differences between layers. The slab's free faces can set its gap. The melt's height is fixed by an assumed volume for each oxide, which the added thickness mostly repeats.", "note": "This is one small glass. Its step scatters from glass to glass by 0.6 to 1.2 V, depending on the layer, so only the mean of many is a prediction. A state's shares are as the DFT code divides it among the atoms, and another division would give other shares.", "zero_of_the_shifts": "The blank only adds HfO₂ to HfO₂, which should shift nothing, yet its vacuum step lies 0.26 ± 0.05 V from that of the stack with no layer, for an unknown cause. So the zero of these shifts is unsure by about that much, and those from the blank were mostly more negative than the measured ones.", "threshold_shift_of_all_cells_V": {"mean": -0.64, "standard_error": 0.068, "cells": 127, "mean_from_the_stack_with_no_layer": -0.374}, "r2SCAN": {"vacuum_step_hafnia_less_silica_eV": -0.386, "slab_gap_eV": 2.286, "highest_filled_state_shares": {"Si": 0.0, "O": 0.73, "Hf": 0.05, "Te": 0.22, "Ga": 0.0}, "lowest_empty_state_shares": {"Si": 0.0, "O": 0.42, "Hf": 0.02, "Te": 0.56, "Ga": 0.0}, "threshold_shift_V": -1.141, "largest_force_left_eV_per_angstrom": 0.09, "dopants": {"Ga": {"effective_coordination_number": 3.95, "oxygen_bond_angstrom": 1.835, "share_of_its_oxygens_on_Si": 0.57, "share_of_its_oxygens_on_Hf": 0.29}, "Te": {"effective_coordination_number": 3.58, "oxygen_bond_angstrom": 1.948, "share_of_its_oxygens_on_Si": 0.11, "share_of_its_oxygens_on_Hf": 0.63}}, "Si_O_Si_bridges": 45, "oxygens_on_one_Si": 6, "O_O_bonds": 0}, "structure_from_the_learned_potentials": {"cell_angstrom": [10.5, 10.5, 30.0], "elements": "Si O O O O O O O O O Si O Si O O Si Si Si O O O O Si O O O O O Si O O Si O O O Si Si O O O O O O O O Si O Si O O Si Si Si O Si Si Si Si O O Si O O Si O O O Si O O Si O O O Hf Hf Hf O O Hf Hf O O O O Hf O O O Hf O O Hf O O O Hf O O Hf Hf Hf O Hf O O O O Hf O Hf O O O Hf Hf O O O O Hf O Hf O Hf O O O O Hf O O O O O O O Hf O O O O Hf Hf O Te Te Ga O O O O O O O O Te O Te Te Te O O Ga O O O", "tags": "10111111100010110000100100100100111111000100100010111111100011001100011121121111111122221112121212122121122122222111212221212212122211211121122211111111111111111111111", "positions_angstrom": [[8.198, 4.379, 12.981], [1.604, 3.578, 8.757], [8.93, 1.628, 9.863], [0.176, 3.228, 10.929], [8.601, 5.633, 12.091], [8.127, 9.703, 9.991], [7.328, 0.123, 12.408], [5.471, 4.94, 10.802], [5.601, 9.674, 10.754], [5.848, 6.997, 9.12], [1.526, 3.075, 7.224], [8.261, 9.441, 5.493], [9.488, 2.219, 11.248], [1.726, 1.472, 7.159], [9.89, 7.848, 11.885], [2.032, 6.825, 10.853], [8.939, 3.014, 6.139], [4.393, 4.19, 7.166], [9.164, 0.213, 7.616], [5.529, 4.785, 6.108], [4.225, 1.38, 10.294], [5.599, 0.946, 6.322], [9.341, 0.075, 5.998], [1.291, 9.735, 13.04], [7.541, 5.536, 7.677], [2.897, 3.779, 6.56], [4.739, 2.863, 12.41], [0.413, 10.182, 5.736], [8.28, 0.438, 8.936], [2.161, 7.047, 12.457], [4.138, 5.215, 8.399], [7.196, 8.347, 6.125], [1.174, 5.508, 10.545], [7.294, 7.983, 11.8], [0.854, 0.047, 10.405], [1.111, 0.414, 11.995], [1.636, 9.379, 9.591], [6.596, 4.469, 13.238], [1.435, 9.415, 7.976], [3.192, 10.084, 6.088], [8.231, 4.339, 5.436], [10.157, 1.147, 12.299], [5.116, 2.912, 7.862], [6.744, 0.899, 8.651], [8.474, 6.786, 9.796], [7.1, 5.345, 6.118], [7.702, 2.66, 7.163], [7.386, 6.855, 8.621], [3.101, 9.509, 10.265], [7.171, 6.848, 5.437], [1.424, 3.965, 10.28], [4.77, 5.931, 9.698], [3.555, 2.244, 11.482], [8.381, 2.992, 12.144], [4.426, 10.325, 9.896], [8.603, 7.075, 11.386], [7.107, 9.487, 11.247], [1.708, 10.411, 6.72], [7.702, 8.119, 7.654], [9.097, 1.572, 5.347], [5.242, 4.421, 12.338], [4.178, 5.392, 13.045], [4.488, 10.1, 8.317], [6.295, 1.896, 7.46], [1.206, 7.906, 10.012], [2.418, 1.361, 12.216], [5.653, 8.899, 6.143], [4.717, 10.113, 6.708], [10.487, 3.394, 6.65], [2.831, 3.584, 10.959], [2.873, 6.144, 13.616], [3.565, 6.729, 10.371], [4.646, 5.901, 24.652], [1.08, 5.984, 20.918], [4.918, 5.69, 19.262], [6.084, 9.404, 23.126], [10.348, 2.154, 19.057], [3.629, 9.412, 20.844], [2.744, 9.043, 16.504], [7.742, 0.667, 20.498], [2.622, 7.655, 20.558], [0.004, 9.084, 17.118], [6.36, 2.39, 21.01], [6.236, 4.052, 19.102], [2.204, 5.903, 24.601], [0.834, 2.403, 23.121], [9.896, 9.403, 24.652], [4.97, 0.654, 22.835], [3.691, 4.08, 19.012], [4.992, 2.335, 19.27], [6.343, 0.672, 19.075], [10.219, 7.653, 22.838], [5.022, 9.499, 19.327], [4.971, 7.652, 22.839], [1.12, 0.606, 19.007], [10.22, 4.154, 22.836], [8.897, 4.037, 16.671], [2.204, 2.404, 24.594], [9.845, 2.446, 17.12], [8.75, 4.152, 24.23], [6.087, 2.403, 23.131], [7.629, 4.122, 20.496], [9.896, 5.903, 24.652], [7.746, 7.731, 20.5], [9.077, 9.395, 14.3], [4.97, 4.152, 22.838], [2.246, 0.651, 22.639], [8.938, 5.797, 20.77], [0.835, 5.904, 23.126], [2.204, 9.407, 24.599], [3.498, 4.151, 24.227], [7.455, 2.406, 24.608], [7.498, 4.149, 22.645], [4.887, 2.54, 17.179], [2.388, 4.046, 20.545], [10.332, 9.416, 19.321], [7.498, 0.658, 22.646], [1.08, 2.308, 20.986], [7.497, 7.653, 22.644], [4.645, 9.402, 24.65], [3.498, 0.651, 24.224], [0.383, 7.392, 14.753], [6.084, 5.902, 23.128], [0.829, 4.022, 19.176], [3.499, 7.651, 24.228], [7.455, 9.406, 24.599], [6.68, 8.151, 18.648], [2.248, 4.155, 22.64], [1.084, 9.368, 20.985], [8.749, 7.652, 24.228], [9.898, 2.402, 24.65], [10.219, 0.652, 22.834], [6.328, 9.336, 20.953], [8.855, 2.486, 20.434], [4.645, 2.4, 24.653], [3.826, 0.618, 18.997], [9.082, 0.476, 18.927], [2.459, 0.644, 20.543], [7.455, 5.904, 24.601], [5.218, 9.544, 17.068], [6.372, 6.022, 20.816], [2.247, 7.653, 22.644], [0.835, 9.403, 23.124], [8.75, 0.652, 24.229], [4.155, 7.612, 19.111], [7.005, 8.838, 16.759], [1.27, 7.772, 16.864], [0.181, 5.556, 14.732], [8.858, 9.416, 20.849], [3.555, 5.819, 20.802], [5.934, 7.721, 15.566], [6.786, 10.413, 15.257], [9.162, 4.439, 14.316], [4.999, 5.579, 17.187], [3.415, 7.139, 14.801], [10.275, 5.422, 16.503], [10.264, 5.804, 19.324], [7.016, 3.897, 16.05], [5.135, 4.041, 16.11], [8.154, 0.48, 14.102], [4.252, 8.826, 15.32], [9.222, 7.671, 19.096], [8.746, 4.558, 18.624], [10.497, 8.548, 13.425], [1.826, 5.045, 14.163], [1.484, 7.976, 18.878], [3.606, 2.367, 20.811]]}, "structure_after_r2SCAN": {"cell_angstrom": [10.5, 10.5, 30.0], "elements": "Si O O O O O O O O O Si O Si O O Si Si Si O O O O Si O O O O O Si O O Si O O O Si Si O O O O O O O O Si O Si O O Si Si Si O Si Si Si Si O O Si O O Si O O O Si O O Si O O O Hf Hf Hf O O Hf Hf O O O O Hf O O O Hf O O Hf O O O Hf O O Hf Hf Hf O Hf O O O O Hf O Hf O O O Hf Hf O O O O Hf O Hf O Hf O O O O Hf O O O O O O O Hf O O O O Hf Hf O Te Te Ga O O O O O O O O Te O Te Te Te O O Ga O O O", "tags": "10111111100010110000100100100100111111000100100010111111100011001100011121121111111122221112121212122121122122222111212221212212122211211121122211111111111111111111111", "positions_angstrom": [[8.023, 4.302, 12.922], [1.604, 3.578, 8.757], [8.944, 1.616, 9.833], [0.076, 3.26, 10.916], [8.509, 5.591, 12.118], [8.094, 9.696, 9.982], [7.292, 0.058, 12.413], [5.366, 4.928, 10.808], [5.554, 9.661, 10.75], [5.848, 6.997, 9.12], [1.526, 3.075, 7.224], [8.261, 9.441, 5.493], [9.423, 2.21, 11.245], [1.726, 1.472, 7.159], [9.817, 7.81, 11.893], [1.981, 6.81, 10.848], [8.939, 3.014, 6.139], [4.393, 4.19, 7.166], [9.164, 0.213, 7.616], [5.529, 4.785, 6.108], [4.127, 1.349, 10.274], [5.599, 0.946, 6.322], [9.341, 0.075, 5.998], [1.136, 9.669, 13.092], [7.541, 5.536, 7.677], [2.897, 3.779, 6.56], [4.655, 2.788, 12.392], [0.413, 10.182, 5.736], [8.28, 0.438, 8.936], [2.062, 6.985, 12.462], [4.138, 5.215, 8.399], [7.196, 8.347, 6.125], [1.145, 5.494, 10.502], [7.221, 7.939, 11.759], [0.79, -0.006, 10.436], [1.005, 0.353, 12.04], [1.587, 9.357, 9.599], [6.441, 4.446, 13.201], [1.435, 9.415, 7.976], [3.192, 10.084, 6.088], [8.231, 4.339, 5.436], [10.091, 1.16, 12.305], [5.116, 2.912, 7.862], [6.744, 0.899, 8.651], [8.46, 6.745, 9.8], [7.1, 5.345, 6.118], [7.702, 2.66, 7.163], [7.386, 6.855, 8.621], [3.06, 9.468, 10.25], [7.171, 6.848, 5.437], [1.357, 3.944, 10.28], [4.736, 5.953, 9.698], [3.455, 2.17, 11.491], [8.228, 2.954, 12.038], [4.377, 10.298, 9.895], [8.538, 7.027, 11.397], [7.064, 9.458, 11.231], [1.708, 10.411, 6.72], [7.702, 8.119, 7.654], [9.097, 1.572, 5.347], [5.088, 4.366, 12.321], [3.975, 5.263, 13.042], [4.488, 10.1, 8.317], [6.295, 1.896, 7.46], [1.146, 7.887, 10.009], [2.345, 1.266, 12.236], [5.653, 8.899, 6.143], [4.717, 10.113, 6.708], [10.487, 3.394, 6.65], [2.726, 3.514, 10.995], [2.634, 5.964, 13.604], [3.519, 6.748, 10.356], [4.05, 5.496, 24.618], [0.51, 5.607, 20.883], [4.357, 5.275, 19.206], [5.489, 9.0, 23.091], [9.778, 1.749, 19.007], [3.067, 9.013, 20.823], [2.336, 8.777, 16.505], [7.174, 0.286, 20.473], [2.083, 7.249, 20.55], [-0.447, 8.69, 17.094], [5.786, 1.99, 20.969], [5.676, 3.654, 19.079], [1.608, 5.498, 24.567], [0.238, 1.999, 23.086], [9.301, 8.998, 24.618], [4.374, 0.249, 22.8], [3.112, 3.674, 18.949], [4.432, 1.937, 19.234], [5.793, 0.27, 19.045], [9.623, 7.249, 22.803], [4.452, 9.104, 19.31], [4.375, 7.247, 22.804], [0.564, 0.219, 18.96], [9.624, 3.749, 22.802], [8.502, 3.754, 16.586], [1.608, 1.999, 24.559], [9.336, 2.112, 17.06], [8.154, 3.747, 24.195], [5.492, 1.998, 23.096], [7.069, 3.747, 20.46], [9.301, 5.498, 24.618], [7.195, 7.351, 20.485], [8.933, 9.299, 14.339], [4.374, 3.747, 22.804], [1.65, 0.246, 22.604], [8.396, 5.394, 20.729], [0.239, 5.499, 23.092], [1.608, 9.002, 24.564], [2.902, 3.746, 24.192], [6.859, 2.001, 24.574], [6.902, 3.744, 22.611], [4.457, 2.158, 17.138], [1.817, 3.645, 20.507], [9.783, 9.028, 19.289], [6.902, 0.254, 22.611], [0.494, 1.892, 20.942], [6.901, 7.248, 22.61], [4.049, 8.997, 24.615], [2.902, 0.246, 24.189], [0.142, 7.177, 14.742], [5.488, 5.497, 23.094], [0.221, 3.631, 19.181], [2.903, 7.247, 24.193], [6.859, 9.002, 24.564], [6.156, 7.82, 18.604], [1.652, 3.75, 22.605], [0.509, 8.982, 20.959], [8.153, 7.248, 24.194], [9.302, 1.997, 24.615], [9.623, 0.248, 22.8], [5.755, 8.934, 20.92], [8.271, 2.109, 20.36], [4.05, 1.996, 24.618], [3.264, 0.222, 18.976], [8.515, 0.078, 18.876], [1.886, 0.247, 20.516], [6.859, 5.499, 24.566], [4.776, 9.343, 17.041], [5.81, 5.639, 20.752], [1.651, 7.248, 22.609], [0.239, 8.998, 23.09], [8.155, 0.248, 24.194], [3.617, 7.213, 19.066], [6.567, 8.636, 16.84], [0.904, 7.464, 16.877], [-0.07, 5.327, 14.735], [8.292, 9.038, 20.824], [2.998, 5.404, 20.757], [5.56, 7.495, 15.648], [6.489, 10.149, 15.166], [8.904, 4.241, 14.296], [4.546, 5.167, 17.137], [3.106, 6.851, 14.894], [9.956, 5.102, 16.478], [9.719, 5.432, 19.281], [6.605, 3.541, 16.009], [4.726, 3.642, 16.068], [7.925, 0.324, 14.203], [3.863, 8.575, 15.338], [8.676, 7.29, 19.076], [8.195, 4.254, 18.524], [10.355, 8.454, 13.485], [1.542, 4.86, 14.03], [0.984, 7.649, 18.875], [3.03, 1.979, 20.775]]}, "run_times": ["melt and quench of 2 cells with the learned potential PET-MAD, 64 runs (167 atoms): 2,304 to 5,700 s each on 4 vCPUs (AMD EPYC, Intel Xeon).", "r²SCAN relaxation, 128 runs (167 atoms): 124 to 1,288 s each on 16 vCPUs (AMD EPYC, Intel Xeon).", "HSE06 single point, 3 runs (167 atoms): 437 to 602 s each on 16 vCPUs (AMD EPYC)."]}